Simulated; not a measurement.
{"formula": "La3InO", "space_group": "Pm-3m", "property": "surface energy and work function", "of": {"face": "(1 1 1)", "terminations": ["O, with La3In at 1.46 Å beneath it as cut", "La3In, with O at 1.46 Å beneath it as cut"]}, "method": {"name": "r²SCAN+rVV10 on a slab", "program": "dft", "known_error": "In our r²SCAN tests, work functions were 0.2 eV too low on average and up to 0.7 (37 faces of 16 crystals), and five elements' mean surface energies within 21% of measurement; compounds' are untested."}, "notes": ["The surface stress is rough: in our test on one face of a metal, it went from 0.8 to 1.9 N/m with the mesh and the thickness.", "The cut breaks 13.5 La–In (3.58 Å), 13.5 La–La (3.58 Å) and 6.8 La–O (2.53 Å) bonds per nm², for the two new faces together.", "The slab's two sides differ, so its energy and stress are their means, and any pair of numbers is in the order of the terminations.", "The slab is bare and stoichiometric. A learned potential (PET-OMat) chose its cut and starting positions, from which r²SCAN+rVV10 relaxed it, with its middle held. A reconstruction may have been missed, and no other thickness was tried."], "values": {"mean_surface_energy_J_per_m2": 1.2, "work_function_eV": [3.51, 3.08], "mean_tensile_surface_stress_averaged_over_directions_N_per_m": 0.4, "outer_atoms_move_out_from_slab_middle_A": [{"O": -0.47}, {"La": 0.05, "In": -0.11}]}, "structure": {"cell": {"a": 5.062}, "sites": [["La", "3c", 0, 0.5, 0.5], ["In", "1a", 0, 0, 0], ["O", "1b", 0.5, 0.5, 0.5]], "relaxed_in": "r²SCAN+rVV10", "starting_structure": "a calculated one from the Alexandria database", "slab": {"atoms": 20, "thickness_A": 11.7, "surface_cell": {"a": 7.16, "b": 7.16, "gamma": 60.0}}}, "ground_state": {"method": "r²SCAN+rVV10", "program": "dft", "energy_above_hull_meV_per_atom": 0, "magnetic_order": "none"}, "notes_on_the_results": {"notes": ["Another cut of this face gives 1.18 J/m²."]}, "run_times": {"this_property": ["The learned potential PET-OMat, first guess at the structure, which DFT may not use (5 atoms): 9 s on 4 vCPUs (AMD EPYC).", "The learned potential PET-OMat, screening and relaxations of candidate slabs, 3 runs (at most 96 atoms): from 32 s (1 face) to 64 s (7 faces) on 16 vCPUs, summing to 2.3 min.", "r²SCAN+rVV10 relaxation in a fixed cell (15 atoms, 64 k-points, cell with vacuum, 4 steps): 83 s on 4 vCPUs (Intel Xeon 6975P-C).", "r²SCAN+rVV10 single point, 4 runs: from 29 s (5 atoms, 1,573 k-points) to 1.9 min (15 atoms, 121 k-points, cell with vacuum) on 4 vCPUs, summing to 5.0 min.", "r²SCAN+rVV10 relaxation in a fixed cell, 3 runs (cell with vacuum): from 32 s (20 atoms, 36 k-points, 5 steps) to 41 s (15 atoms, 48 k-points, 5 steps) on 16 vCPUs (AMD EPYC), summing to 1.8 min.", "r²SCAN+rVV10 relaxation in a fixed cell (40 atoms, 18 k-points, cell with vacuum, 6 steps): 6 s on one H100 GPU.", "r²SCAN+rVV10 single point, 3 runs (cell with vacuum): from 22 s (20 atoms, 64 k-points) to 2.7 min (40 atoms, 40 k-points) on 16 vCPUs, summing to 3.5 min.", "r²SCAN+rVV10 single point, 3 runs: from 39 s (5 atoms, 1,472 k-points) to 3.7 min (30 atoms, 48 k-points, cell with vacuum) on 4 vCPUs, summing to 5.2 min.", "Together these used 2.8 vCPU-hours and 6 s of an H100.", "These runs were for 5 cuts of its faces together."]}}